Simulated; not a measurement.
{"formula": "Cu6ZnO8", "space_group": "Fm-3m", "property": "magnetic ground state among collinear orders", "method": {"name": "r²SCAN", "program": "dft", "known_error": "On oxides and halides that come out as metals without a U in our tests, it told rightly whether a magnet has a net moment or is an antiferromagnet in 25 of 44, and gave moments to 32 of 38 that have no magnetic order. Its competing phases and elements may have used one too. Put on one zero, their energies agreed within 0.13 meV per atom in nine of ten, but about one magnetic run in fifty ended in another state."}, "notes": ["The moments are spins alone, and a site's is that within a sphere whose radius is about 0.4 of its atom's shortest bond.", "The polarisation is averaged over about 0.1 eV.", "Without a U, r²SCAN can turn an insulating oxide or halide with moments into a metal.", "r²SCAN can give a metal moments that are too large, or that the real one lacks, and can choose the wrong order."], "caution": "Some of these results are doubtful; see the notes after them.", "values": {"magnetic_order": "ferrimagnetic", "kind_of_order_is_decided_in_this_method": false, "net_moment_μB_per_formula_unit": 1.95, "magnetisation_T": 0.12, "site_moments_μB": {"Cu": [0.35, -0.46], "O": [0.13, 0.02]}, "spin_polarisation_at_fermi_level_percent": 51, "list_of_orders": [{"order": "the ground state's order (spins opposed in 1/3 of the Cu–Cu pairs at 3.18 Å and 1/3 at 4.50 Å)", "energy_meV_per_magnetic_atom": -7.0}, {"order": "spins opposed in 2/3 of the Cu–Cu pairs at 3.18 Å and none at 4.50 Å", "energy_meV_per_magnetic_atom": -6.6}, {"order": "spins opposed in 2/3 of the Cu–Cu pairs at 3.18 Å and 1/3 at 4.50 Å", "energy_meV_per_magnetic_atom": -5.8}, {"order": "spins opposed in 1/3 of the Cu–Cu pairs at 3.18 Å and 4/9 at 4.50 Å", "energy_meV_per_magnetic_atom": -5.5}, {"order": "parallel spins", "energy_meV_per_magnetic_atom": 0}]}, "structure": {"cell": {"a": 9.012}, "sites": [["Cu", "24d", 0, 0.25, 0.25], ["Zn", "4a", 0, 0, 0], ["O", "32f", 0.1417, 0.1417, 0.1417]], "relaxed_in": "r²SCAN", "starting_structure": "a calculated one, made by putting other elements into a structure from the Materials Project or the Crystallography Open Database and relaxing it with the learned potential PET-OMat"}, "ground_state": {"method": "r²SCAN", "program": "dft", "energy_above_hull_meV_per_atom": 46}, "notes_on_the_results": {"notes": ["By their coarse meshes of k-points, the list's energies can be several meV off.", "The magnetic order is undecided, since the lowest states are too close to rank with confidence. One of them has opposed spins and no net moment, and the values are for another. Spins are opposed in 1/3 of the Cu–Cu pairs at 3.19 Å and in 1/3 at 4.51 Å.", "This is the lowest state found from ten collinear starts. The list's distances and energies, per Cu, are from rougher runs with fewer k-points, on the structure relaxed from parallel spins. With the two compared states relaxed and with the full k-points, this state lies 9.7 meV per Cu below parallel spins. The list leaves out further states, from −4.8 up.", "In its magnetic order, a distortion strains the crystal by up to 0.7% and shifts atoms by up to 0.03 Å, which is averaged out in the structure that is given. Before that averaging, 5/6 of Cu has 4 O at 1.88 Å and 1/6 has 4 O at 1.90 Å."]}}